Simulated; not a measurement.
{"formula": "ZnTa2O6", "space_group": "Pbcn", "property": "point defect", "of": {"defect": "Zn vacancy"}, "method": {"name": "HSE06 supercell at one k-point, with the atoms held where r²SCAN left them after a search in PBEsol, and corrected for its size", "program": "VASP 6.6.1, with our DFT code for the band gap and the permittivities, and pydefect 0.10.1 for the correction", "known_error": "This sort of defect wasn't checked systematically, but donors' levels deeper than 0.1 eV were 0.3 eV from measured ones on average, and anion vacancies' 0.5 eV."}, "notes": ["Charges from +4 to −2 were calculated, in a supercell of 144 atoms whose images lie 10.1 Å apart. There, at one mean-value k-point, away from Γ, VASP relaxed 43 defect structures with PBEsol, and then, with r²SCAN, the best at each charge that the defect held. A relaxation stops, often at its first step in the second functional, once it is predicted to gain under 4 meV more in the first or 8 meV in the second, and that gain is counted. One that runs out of steps may have up to 50 meV left. The size correction (after Kumagai and Oba) uses a static permittivity of 27 to 52 by axis.", "At a charge of 0 or above, the vacancy's holes can bond the anions around it in many ways. So further starting structures brought those anions together, or moved one towards the empty site. The most promising new structures, if any, were also relaxed in r²SCAN, and count where it finds them clearly lower. A still lower one isn't ruled out.", "Only the nearest neighbours are listed, so longer bonds may be left out.", "In such a compound of Ta, HSE06's gap may be too wide as well as too narrow, and the levels' depths err with it.", "The remaining notes are on the crystal's structure and ground state.", "In a wide-gap oxide of Ti, V, Nb, Ta, Mo or W, the gap in r²SCAN is typically 0 to 15% below the measured edge of absorption, by our tests."], "caution": "Some of these results are doubtful; see the notes after them.", "values": {"host_band_gap_eV": 4.65, "stable_charges": null, "transition_levels": [{"charges": "+3/-2", "above_valence_band_eV": null, "below_conduction_band_eV": null}]}, "structure": {"cell": {"a": 4.707, "b": 17.119, "c": 5.059}, "sites": [["Zn", "4c", 0, 0.1022, 0.25], ["Ta", "4c", 0, 0.444, 0.25], ["Ta", "4c", 0, 0.7802, 0.25], ["O", "8d", 0.2187, 0.4646, 0.5719], ["O", "8d", 0.2299, 0.1286, 0.5987], ["O", "8d", 0.239, 0.2106, 0.0738]], "relaxed_in": "r²SCAN", "starting_structure": "a measured one from the Crystallography Open Database"}, "ground_state": {"method": "r²SCAN", "program": "our DFT code", "energy_above_hull_meV_per_atom": 0, "magnetic_order": "none"}, "notes_on_the_results": {"notes": ["VASP then ran HSE06 on eight of the defect's structures and on the perfect cell, with the atoms held. Those are the states that were stable in r²SCAN or might become so, and the hybrid hasn't tested any other charge. The valence-band top is the perfect cell's highest level, moved by r²SCAN's step from its k-point to the true top, and the gap of 4.7 eV is HSE06's by our DFT code. These values leave out spin–orbit coupling, which narrows the ground state's gap by 0.09 eV.", "The study in r²SCAN has these doubts. The closed shell at a charge of +2 came out unstable beside a stable open one, from whose structure it wasn't started. So a lower form or spin of it may have been missed, and its energy and levels aren't settled. With the Fermi level at the valence-band top, Ta on Zn's site and a distant vacancy of Ta together cost 2.7 eV less, so there this vacancy may turn into such a pair. The hybrid ran only on its structures, so a level beside a charge of +2 isn't settled here either.", "As the Fermi level rises through the gap, the defect's charge seems to go from +3 to −2. (+3/−2) isn't settled, and came out 1.23 eV above the valence-band top and 3.43 eV below the conduction-band bottom. It takes more than one electron at once (negative U), and there the charge +2 lies 0.06 eV higher, +1 lies 0.29 eV higher, 0 lies 0.72 eV higher and −1 lies 0.42 eV higher.", "Counting from the valence-band top, the study from r²SCAN's energies, in the same gap, has (+3/−2) at 1.19 eV. Not all of that study's levels are settled.", "At a charge of −2, its 6 nearest O (at first 1.97 to 2.35 Å away) move about 0.1 Å outwards. At a charge of +3, with one unpaired electron and 88% of the atoms' spin on two O, one O atom nearby moves 2.0 Å, into the empty site, and then has 2 O at 1.32 to 1.40 Å.", "At a charge of +3, HSE06 leaves a force of 1.9 eV/Å, net of any in the perfect cell, on an atom, so that state might gain up to some tenths of an eV by relaxing."]}, "run_times": {"this_property": ["Our DFT code, r²SCAN single point (36 atoms, 24 k-points): 17 s on 4 vCPUs (AMD EPYC).", "Our DFT code, HSE06 single point with band energies (36 atoms, 18 k-points, bands at 5 k-points): 3.6 min on 16 vCPUs (AMD EPYC).", "Our DFT code, r²SCAN single point with band energies (36 atoms, 50 k-points, bands at 4 k-points): 11 s on 16 vCPUs (AMD EPYC).", "Our DFT code, r²SCAN DFPT Γ-point phonons, permittivity and Born charges with their ground state (36 atoms, 24 k-points, further k-points of its own for the field's response): 2.3 min on 16 vCPUs (AMD EPYC).", "pydefect, finite-size charge corrections, 53 runs: 2 to 6 s each on 4 vCPUs, summing to 2.6 min.", "Its runs, timed or not, include those on the perfect crystal, and the semilocal search for the defect's structures."]}}